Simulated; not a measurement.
{"formula": "Sb2Te3", "space_group": "R-3m", "property": "a dopant's or impurity's charge states, levels and formation energy", "of": {"defect": "interstitial W"}, "series": ["Guests between the atoms in Sb2Te3 (R-3m)", "W between the atoms in different crystals"], "results": {"r²SCAN+rVV10": {"method": {"name": "r²SCAN+rVV10 supercell at one k-point, searched from several starting structures in PBEsol, corrected for its size, and set against HSE06's band edges, with the energies of the states that are stable or nearly so from a larger supercell of 95 atoms at four k-points", "program": "VASP 6.6.1 for the supercells and the alignment of the band edges, and our DFT code for the host's permittivities, gap in HSE06 and competing phases, with our own scripts for the search, the relaxations and the size correction", "known_error": "As it's run here, against 10 measured levels of interstitials (all in Si or Ge), this method was 0.08 eV off on average, or 7% of the gap (18% at worst), where guessing mid-gap is 27% off. Any that it didn't find in the gap (2) count as at its edge. That passed our mark. As it's run here, against 33 measured levels of 4d and 5d metals on a site (21 in Si or Ge), this method was 0.18 eV off on average, or 14% of the gap (35% at worst), and mostly too high, where guessing mid-gap is 26% off. Any that it didn't find in the gap (5) count as at its edge. That passed our mark. For impurities of all sorts it missed our pass mark in Ge, since it lacked over a fifth of the levels and it often mistook the change from one guest to another: 29 levels were 24% of the gap off on average, and mostly too high. The tests of the method as it's run here weren't blind: the calculation, and our rules for which values count, were refined after results on those cases had been seen, though nothing was fitted to them. Formation energies were checked only for 8 interstitial 3d metals in Si, and were 0.43 eV (16%) from measured ones on average, and mostly too low.", "formation_energies": "They are VASP's, all lowered by 0.02 eV, which is our DFT code's difference from it on single points at a charge of 0, each with its own elements. That is because VASP's PAW files here are lighter."}, "values": {"host_band_gap_in_HSE06_eV": 0.43, "stable_charges": [2, 0], "transition_levels": [{"charges": "+2/0", "above_valence_band_eV": 0.11, "below_conduction_band_eV": 0.33}], "formation_energy_with_fermi_level_at_valence_band_top_eV": {"+4": 2.92, "+3": 2.86, "+2": 2.67, "+1": 2.94, "0": 2.88, "-1": 3.39, "-2": 3.93}, "formation_energy_with_fermi_level_in_mid_gap_eV": 2.88, "growth_for_these_energies": {"favours_the_defect": "most", "chemical_potentials_from_elements_at_0_K_eV": {"W": 0.0}, "in_equilibrium_with": ["elemental W"]}, "unpaired_electrons": {"+2": 2, "0": 0}, "capture_of_a_carrier": {"check_of_the_relaxation_energy": {"method": "r²SCAN+rVV10 in VASP, on its own structures, corrected for each cell's size", "in_the_first_supercell_at_one_k_point_eV": 0.05, "in_95_atoms_with_four_k_points_eV": 0.09}, "charge_before": 1, "captures": "hole", "zero_phonon_line_eV": 0.27, "relaxation_energy_eV": 0.05, "mean_phonon_energy_meV": null, "huang_rhys_factor": null, "classical_barrier_to_nonradiative_capture_eV": null, "emission_peak_if_radiative_eV": 0.22, "emission_width_at_300_K_eV": 0.12}}, "bader_charges": {"method": "Bader's partition of r²SCAN+rVV10's density in our DFT code, on VASP's structures and spins, in units of e. They are usually much smaller than formal charges.", "by_the_cell's_charge": {"+2": {"guest": 0.76, "nearest_neighbours": [{"element": "Sb", "count": 1, "mean_charge": 0.43, "in_the_perfect_crystal": 0.59}, {"element": "Te", "count": 6, "mean_charge": -0.37, "in_the_perfect_crystal": -0.34}]}, "0": {"guest": 0.53, "nearest_neighbours": [{"element": "Sb", "count": 3, "mean_charge": 0.37, "in_the_perfect_crystal": 0.59}, {"element": "Te", "count": 4, "mean_charge": -0.43, "in_the_perfect_crystal": -0.46}]}}}, "second_code": {"method": "Our DFT code repeated the stable states in r²SCAN+rVV10 as single points on VASP's structures and spins, with its own PAW files and its own energies of the elements. It then searched each for a lower electronic state, with the spin free and the atoms held. The structures, the band edges, any change in a larger supercell and any hydrogen-like estimate are taken from the first calculation, so those aren't checked.", "levels_above_valence_band": {"(+2/0)": {"VASP_eV": 0.11, "dft_eV": 0.12, "difference_as_percent_of_the_gap": 3.9}}, "formation_energy_from_the_elements_in_mid_gap": {"VASP_eV": 2.9, "dft_eV": 2.88, "difference_as_percent": -0.7}, "search_by_charge": {"+2": "It found no state more than 0.05 eV lower.", "0": "It found no state more than 0.05 eV lower."}}}, "HSE06": {"method": {"name": "HSE06 supercell at one k-point, with the atoms relaxed from where r²SCAN+rVV10 left them after a search in PBEsol, and corrected for its size, with r²SCAN+rVV10's changes of energy in a larger supercell of 95 atoms at four k-points", "program": "Our DFT code, after the semilocal runs in VASP 6.6.1, with our own scripts for the search, the relaxations and the size correction", "known_error": "As it's run here, against 9 measured levels of interstitials (all in Si or Ge), this method was 0.13 eV off on average, or 12% of the gap (28% at worst), where guessing mid-gap is 26% off. Any that it didn't find in the gap (2) count as at its edge. That missed our pass mark, since it lacked over a fifth of the levels. It gave no value for 1 more. As it's run here, against 33 measured levels of 4d and 5d metals on a site (21 in Si or Ge), this method was 0.12 eV off on average, or 10% of the gap (32% at worst), and mostly too high, where guessing mid-gap is 26% off. Any that it didn't find in the gap (6) count as at its edge. That passed our mark. For impurities of all sorts it missed our pass mark in Ge, since it lacked over a fifth of the levels and it often mistook the change from one guest to another: 30 levels were 24% of the gap off on average, and mostly too high. The tests of the method as it's run here weren't blind: the calculation, and our rules for which values count, were refined after results on those cases had been seen, though nothing was fitted to them."}, "values": {"host_band_gap_eV": 0.47, "transition_levels": [{"charges": "+2/0", "above_valence_band_eV": 0.13, "below_conduction_band_eV": 0.34}]}}, "DD-RSH-CAM": {"method": {"name": "DD-RSH-CAM supercell at one k-point, with the atoms relaxed from where r²SCAN+rVV10 left them after a search in PBEsol, and corrected for its size, with r²SCAN+rVV10's changes of energy in a larger supercell of 95 atoms at four k-points", "program": "Our DFT code, after the semilocal runs in VASP 6.6.1, with our own scripts for the search, the relaxations and the size correction", "known_error": "As it's run here, against 9 measured levels of interstitials (all in Si or Ge), this method was 0.23 eV off on average, or 20% of the gap (54% at worst), and mostly too high, where guessing mid-gap is 26% off. Any that it didn't find in the gap (2) count as at its edge. That missed our pass mark, since it lacked over a fifth of the levels. It gave no value for 1 more. As it's run here, against 31 measured levels of 4d and 5d metals on a site (21 in Si or Ge), this method was 0.17 eV off on average, or 13% of the gap (32% at worst), and mostly too high, where guessing mid-gap is 25% off. Any that it didn't find in the gap (6) count as at its edge. That passed our mark. It gave no value for 2 more. For impurities of all sorts it missed our pass mark in Ge, since it lacked over a fifth of the levels and it often mistook the change from one guest to another: 30 levels were 23% of the gap off on average, and mostly too high. The tests of the method as it's run here weren't blind: the calculation, and our rules for which values count, were refined after results on those cases had been seen, though nothing was fitted to them."}, "values": {"host_band_gap_eV": 0.28, "stable_charges": [2, 0], "transition_levels": [{"charges": "+2/0", "above_valence_band_eV": 0.07, "below_conduction_band_eV": 0.21}]}}}, "formation_energy_from_the_elements_in_mid_gap": {"about": "The guest comes from its element at 0 K, and any atom that it replaces returns to its own, so no compound limits their chemical potentials. The Fermi level is in the middle of HSE06's gap, and each method has its own lowest charge there. The elements have r²SCAN's structures and magnetic orders in each method, but for weak moments and moves worth under 0.05 eV, and any change that r²SCAN found in a larger supercell is added in each. Unless it's noted otherwise, the r²SCAN and rev-vdW-DF2 values are VASP's, shifted by our DFT code's difference from it on single points in r²SCAN. The HSE06 value comes from the same code and supercells as its levels, with no dispersion forces. The rev-vdW-DF2 value comes from single points in VASP on r²SCAN's structures and spins, at each charge within 0.5 eV of the lowest in r²SCAN. HSE06's and rev-vdW-DF2's formation energies haven't been checked against measurements. HSE06's value rests on elemental W, and a hybrid is poorly suited to a metal with partly filled d bands.", "r²SCAN+rVV10": {"program": "VASP, shifted towards our DFT code", "charge": 0, "energy_eV": 2.88}, "HSE06": {"program": "our DFT code", "charge": 0, "energy_eV": 2.72, "by_charge_with_fermi_level_at_valence_band_top_eV": {"+2": 2.45, "0": 2.72}}, "rev-vdW-DF2": {"program": "VASP, shifted towards our DFT code", "charge": 0, "energy_eV": 2.77}, "agreement": {"on_the_sign": "they agree", "spread_eV": 0.16, "spread_as_percent_of_the_mean_size": 6}}, "explaining_quantities": {"about": "These are for the first supercell, and the charges that came out stable, except those whose energy is only an estimate. Each functional relaxes from the last one's structure, and stops once it's predicted to gain under 8 meV more (16 in r²SCAN, after its first step), so distances may be a few hundredths of an Å off its own minimum, or still the last one's. One k-point can split bonds that should be equal, by as much as 6% for a soft centre in a narrow gap, and so a splitting of that size doesn't show a real distortion. A guest's move off its site may be false too. Orbitals are Kohn–Sham ones at the supercell's one k-point, which misses the band edges, and count from that functional's own valence-band top with no correction for the cell's charge, so they aren't transition levels. The nearest atoms needn't all be bonded.", "host_band_edges_on_r²SCAN+rVV10's_structure_with_the_mean_potentials_aligned": {"r²SCAN+rVV10": {"valence_band_top_eV": 0.0, "conduction_band_bottom_eV": 0.26}, "HSE06": {"valence_band_top_eV": -0.16, "conduction_band_bottom_eV": 0.27}}, "host_static_permittivity_in_r²SCAN_principal_values": [32.1, 232.4, 232.4], "r²SCAN+rVV10": {"moments_and_shares": "within VASP's atomic spheres", "by_charge": {"+2": {"nearest_atoms_Å": {"Sb": [2.74], "Te": [2.78, 2.79, 2.79, 2.88, 2.91, 2.98]}, "largest_move_of_a_host_atom_Å": 0.27, "the_cell's_moment_μB": 2, "moment_on_the_guest_μB": 1.33, "highest_filled_orbital": {"eV": -0.25, "percent_on_the_guest": 16}, "lowest_empty_orbital": {"eV": 0.06, "percent_on_the_guest": 30}}, "0": {"nearest_atoms_Å": {"Te": [2.48, 2.89, 2.89, 2.91], "Sb": [2.71, 2.74, 2.74]}, "largest_move_of_a_host_atom_Å": 0.6, "the_cell's_moment_μB": 0, "highest_filled_orbital": {"eV": -0.11, "percent_on_the_guest": 15}, "lowest_empty_orbital": {"eV": 0.35, "percent_on_the_guest": 23}}}}, "HSE06": {"moments_and_shares": "Hirshfeld's and Voronoi's, in our DFT code", "by_charge": {"+2": {"nearest_atoms_Å": {"Sb": [2.72], "Te": [2.8, 2.81, 2.83, 2.84, 2.89, 2.91]}, "largest_move_of_a_host_atom_Å": 0.28, "the_cell's_moment_μB": 2, "moment_on_the_guest_μB": 1.44, "highest_filled_orbital": {"eV": -0.25, "percent_on_the_guest": 4}, "lowest_empty_orbital": {"eV": 0.44, "percent_on_the_guest": 15}}, "0": {"nearest_atoms_Å": {"Te": [2.46, 2.88, 2.87, 2.89], "Sb": [2.71, 2.73, 2.74]}, "largest_move_of_a_host_atom_Å": 0.64, "the_cell's_moment_μB": 0, "highest_filled_orbital": {"eV": -0.1, "percent_on_the_guest": 7}, "lowest_empty_orbital": {"eV": 0.7, "percent_on_the_guest": 9}}}}, "DD-RSH-CAM": {"moments_and_shares": "Hirshfeld's and Voronoi's, in our DFT code", "by_charge": {"+2": {"nearest_atoms_Å": {"Sb": [2.75], "Te": [2.79, 2.79, 2.8, 2.85, 2.89, 2.94]}, "largest_move_of_a_host_atom_Å": 0.28, "the_cell's_moment_μB": 2, "moment_on_the_guest_μB": 1.42, "highest_filled_orbital": {"eV": -0.28, "percent_on_the_guest": 4}, "lowest_empty_orbital": {"eV": 0.21, "percent_on_the_guest": 16}}, "0": {"nearest_atoms_Å": {"Te": [2.48, 2.88, 2.88, 2.89], "Sb": [2.72, 2.74, 2.74]}, "largest_move_of_a_host_atom_Å": 0.6, "the_cell's_moment_μB": 0, "highest_filled_orbital": {"eV": -0.11, "percent_on_the_guest": 8}, "lowest_empty_orbital": {"eV": 0.44, "percent_on_the_guest": 11}}}}}, "structure": {"host": {"relaxed_in": "r²SCAN+rVV10", "relaxed_by": "our DFT code", "cell": {"a": 4.286, "c": 30.922}, "sites": [["Sb", "6c", 0, 0, 0.3973], ["Te", "3a", 0, 0, 0], ["Te", "6c", 0, 0, 0.2145]], "starting_structure": "a measured one from the Crystallography Open Database"}, "defect_in_r²SCAN+rVV10": {"supercell_vectors_Å": [[10.716, -3.712, 0.0], [-4.286, 2.475, -10.307], [0.0, 14.849, 0.0]], "the_16_nearest_atoms_from_the_guest_by_charge_Å": {"+2": [["Sb", 0.02, -0.03, -2.74], ["Te", -0.07, 2.6, -0.97], ["Te", 2.27, -1.33, -0.93], ["Te", -2.26, -1.32, -0.98], ["Te", 2.01, 1.09, 1.75], ["Te", -1.97, 1.1, 1.83], ["Te", 0.02, -2.36, 1.81], ["Sb", 0.05, -0.06, 3.74], ["Te", 4.23, 2.51, -1.08], ["Te", -4.33, 2.48, -1.09], ["Sb", 4.31, 0.05, -2.75], ["Sb", 2.15, 3.7, -2.86], ["Te", -0.02, -5.03, -1.13], ["Sb", 2.11, -3.8, -2.77], ["Sb", -4.32, 0.01, -2.83], ["Sb", -2.22, 3.69, -2.85]], "0": [["Te", -0.05, 0.06, 2.47], ["Sb", 2.33, 1.36, 0.3], ["Sb", -2.37, 1.36, 0.16], ["Sb", 0.02, -2.73, 0.22], ["Te", -2.04, -1.18, -1.68], ["Te", 2.03, -1.18, -1.7], ["Te", -0.03, 2.29, -1.79], ["Sb", 0.03, -0.02, -4.1], ["Te", -4.31, -0.01, 1.96], ["Te", 4.29, -0.03, 2.02], ["Te", -2.18, -3.77, 1.92], ["Te", -2.2, 3.78, 1.93], ["Te", 2.11, 3.84, 1.92], ["Te", 2.16, -3.8, 1.97], ["Sb", -0.04, 4.88, 0.16], ["Sb", 4.21, -2.48, 0.29]]}}}, "notes": {"on all the methods": ["Charges from +4 to −2 were calculated, in a supercell of 50 atoms whose images lie 11.3 Å apart. There, at one mean-value k-point, away from Γ, VASP relaxed 130 defect structures with PBEsol, and then, with r²SCAN+rVV10, the best at each charge that the defect held. A relaxation stops, often at its first step in the second functional, once it is predicted to gain under 4 meV more in the first or 8 meV in the second (16 after its first step), and that gain is counted. One that runs out of steps may have up to 50 meV left. The size correction (after Kumagai and Oba) uses a static permittivity of 32 to over 200 by axis. Across a direct gap of only 0.29 eV that permittivity may be too large, and so the correction too small. It may also be unconverged. Of the structures in PBEsol, 84 began from random places, at charges of +4, +3, +2, +1, 0, −1 and −2, and ten of these came to no usable end. Where PBEsol left other forms near the best there, the lowest few were relaxed in r²SCAN+rVV10 too. Last, eight in PBEsol began from the best structure of a nearby charge. That stage, with its finds carried to nearby charges, lowered the first supercell's own state by 0.08 eV at +1. Afterwards the best structure was relaxed again in r²SCAN+rVV10 with another net moment: 1 μB at +1. Such starting structures were picked by the spins that a hybrid or a second code had found in a first pass, by close d orbitals, or by the next charge's new spin. That gave a lower state, in the first supercell by 0.16 eV at +1 (from 3 to 1 μB).", "Only its likeliest places and some random ones were calculated, so a lower one may have been missed.", "A guest that takes a host atom's site, and leaves that atom between the others, can count as this defect too, but the search often misses such forms. The values aren't compared with those of the two as separate defects, which may cost less.", "Only the nearest neighbours are listed, so longer bonds may be left out.", "Every value leaves out spin–orbit coupling, which in r²SCAN+rVV10 narrows the host's gap by 0.16 eV (59%). It is strong in the 5d shell of W, so any level or spin that involves that shell is less sure.", "The host was relaxed with its symmetry kept. On a coarser k-mesh that both codes took, VASP's gap with the supercell's PAW files differs from our DFT code's in HSE06 by −0.080 eV (−18.4%), and in DD-RSH-CAM by −0.078 eV (−27.9%). The conduction-band bottom is set by our DFT code's gap, so depths below it from VASP's cells would change by as much against VASP's own.", "DD-RSH-CAM's share of exact exchange comes from the electronic permittivity in r²SCAN, and wasn't made self-consistent. Fitted to the screening in the random-phase approximation on r²SCAN's bands, its inverse range is 1.18 Å⁻¹.", "Spin–orbit coupling closes the host's gap in r²SCAN, or nearly does, and may invert its bands, so that gap's change may understate how far the edges move.", "The search can still miss a lower structure. In 91 settled defects of a random sample, twelve further random starting structures at each charge that they held lowered the least energy at some Fermi level by over 0.1 eV in 11, in r²SCAN's first supercell. The median of those falls was 0.4 eV (17% of the gap), and the largest 1.9 eV. Counting unstable charges too, 27 of 424 states fell by over 0.1 eV. This record's values include no such further random structures.", "At a charge of +1, the stage with random starts replaced the search's earlier state, for a gain of under 0.5 eV. That earlier state didn't go on to any larger supercell or hybrid, where it could be the lower. ", "To scale any error here, 0.1 eV is 23% of this crystal's gap in HSE06. The tests and other runs of ours that the methods' notes cite mostly used earlier builds of the programs."], "on r²SCAN+rVV10": ["Aligned by the mean electrostatic potential, HSE06's valence-band top lies 0.16 eV below r²SCAN+rVV10's, and its conduction-band bottom 0.02 eV above r²SCAN+rVV10's, whose gap is 0.26 eV with the supercell's settings. Unless it is said below, a deep level stays put while those edges move, so its depth changes by that edge's shift.", "With r²SCAN+rVV10, VASP also relaxed the states that are stable or nearly so in a larger supercell, of 95 atoms whose images lie 14.9 Å apart, and corrected them likewise. That changed their energies by +0.27 eV at +4, −0.01 eV at +3, −0.02 eV at +2, +0.15 eV at +1, +0.06 eV at 0, +0.14 eV at −1 and +0.21 eV at −2. In that cell they and the perfect crystal were last relaxed with four k-points in place of one, which by itself changed their energies by up to 0.13 eV, except that a state with a trapped or a widely spread carrier kept one, and takes that change from a state without it. The results include those changes, while the structures and the relaxation that follows a capture are the first cell's. Any other charge takes the change of the nearest one that was repeated. Counting from the valence-band top, the first cell alone gave (+4/+2) at 0.02 eV; (+2/0) at 0.07 eV; (0/−1) at 0.43 eV.", "The level (+2/0) takes more than one electron at once (negative U), and there the charge +1 lies 0.17 eV higher. No negative state was found to be stable in the gap (though the crossing (0/−1) lies only 0.07 eV inside the conduction band).", "At a charge of +2, with two unpaired electrons and 76% of the atoms' spin on one W, it has 1 Sb at 2.74 Å and 6 Te at 2.78 to 2.98 Å. At a charge of 0, it has 4 Te at 2.48 to 2.91 Å and 3 Sb at 2.71 to 2.74 Å.", "At a charge of +4 it or the atoms near it can rearrange, but the best such structure that was found misses being stable by 0.25 eV where it comes nearest: it has 5 Te at 2.51 to 2.84 Å and 1 Sb at 2.81 Å.", "At a charge of +1 the defect can capture a hole from the valence-band top, which frees 0.27 eV. The atoms then move, by 3.6 amu^½ Å in mass-weighted distance, and give 0.05 eV to phonons, so the emission peaks at 0.22 eV. Of that relaxation, 0.04 eV is the correction for the cell's size, mostly for the ions' polarisation beyond it. The motion and its forces are only those within the cell. They relax too little within the cell for the phonons' energy to be told from noise, but by a classical estimate the band is 0.12 eV wide at half its height at 300 K. As it came, that energy is 18 meV, for a Huang–Rhys factor of 2.9, which is only for information. The two states' parabolas cross 0.22 eV up, which is the classical barrier to capture without light. Any error in HSE06's gap passes into these energies. This capture is at the level (+2/+1), 0.27 eV above the valence-band top and 0.16 eV below the conduction-band bottom. That isn't among the levels above, since the state at a charge of +1 misses being stable by 0.17 eV where it comes nearest. In that state, with one unpaired electron and 76% of the atoms' spin on one W, it has 1 Sb at 2.71 Å and 6 Te at 2.76 to 2.95 Å. This isn't the light of a transition within W's own d or f shells, which wasn't calculated. With so little relaxation the barrier can't be told from noise either. In our tests of an earlier version of this method in GaN, emission peaks were 0.15 to 0.9 eV too low, or 4 to 26% of its gap.", "Where W has a partly filled d or f shell, its levels are less sure, since r²SCAN misplaces such a shell. That near the valence-band top, and at so high a charge, (+2/0) may not lie in the gap at all, given the error of the correction for the cell's size.", "At a charge of +3 and −2, where it isn't stable, the last carriers may be the band's own, which only so small a cell holds near the defect. The level (+2/0) lies inside r²SCAN's own valence band, and would leave the gap if it moved with that edge to HSE06's.", "The chemical potentials rest on energies at 0 K in r²SCAN+rVV10, by our DFT code, of the elements, the host and any competing phases, each relaxed within its symmetry and searched for lower magnetic states in small cells. Those phases were picked from lists of known and predicted crystals by earlier calculations and learned potentials' estimates, so one may have been missed. Unmeasured cells that seem to be only the host with a little of the guest weren't counted."], "on HSE06": ["Our DFT code then relaxed the perfect cell and ten of the defect's structures in HSE06, on the same lattice but without dispersion forces. The perfect cell's atoms moved by up to 0.04 Å, which gained 0.04 eV, and the defect's structures were given the same moves beforehand. The valence-band top and the gap of 0.47 eV are HSE06's by our DFT code for the crystal's own cell, whose atoms were relaxed likewise, but on a k-mesh and with its symmetry kept. That widened the gap by 0.04 eV.", "At each structure's end our DFT code searched for a lower electronic state, with the net spin free. The atoms were held in that search, so it can miss a state that is lower only once they have moved. For the states that count it found none more than 0.03 eV lower.", "With r²SCAN+rVV10, VASP also relaxed the states that are stable or nearly so in a larger supercell, of 95 atoms whose images lie 14.9 Å apart, and corrected them likewise. That changed their energies by +0.27 eV at +4, −0.01 eV at +3, −0.02 eV at +2, +0.15 eV at +1, +0.06 eV at 0, +0.14 eV at −1 and +0.21 eV at −2. In that cell they and the perfect crystal were last relaxed with four k-points in place of one, which by itself changed their energies by up to 0.13 eV, except that a state with a trapped or a widely spread carrier kept one, and takes that change from a state without it. HSE06 wasn't run in that cell, and its energies at those charges are given the same changes. Any other charge takes the change of the nearest one that was repeated.", "As the Fermi level rises through the gap, the defect's charge goes from +2 to 0. (+2/0) lies 0.13 eV above the valence-band top and 0.34 eV below the conduction-band bottom. It takes more than one electron at once (negative U), and there the charge +1 lies 0.25 eV higher. No negative state was found to be stable in the gap (though the crossing (0/−1) lies only 0.10 eV inside the conduction band).", "Counting from the valence-band top, the study from r²SCAN+rVV10's energies, in HSE06's gap of 0.43 eV on r²SCAN's structure, has (+2/0) at 0.11 eV.", "At a charge of +2, with two unpaired electrons and 71% of the atoms' spin on one W, it has 1 Sb at 2.72 Å and 6 Te at 2.80 to 2.91 Å. At a charge of 0, it has 4 Te at 2.46 to 2.89 Å and 3 Sb at 2.73 Å.", "At a charge of +4 it can rearrange, but the best such structure that was found misses being stable by 0.21 eV where it comes nearest: it has 5 Te at 2.49 to 2.84 Å and 1 Sb at 2.81 Å, and one Te atom has moved 0.7 Å away from it.", "The defect's own relaxation in HSE06 gained 0.14 eV at +4, 0.13 eV at +3, 0.08 eV at +2, 0.06 eV at +1, 0.06 eV at 0, 0.06 eV at −1 and 0.05 eV at −2.", "Where W has a partly filled d or f shell, its levels are less sure, since its starting structures and spins come from semilocal functionals, and a hybrid too can misplace such a shell. That near the valence-band top, and at so high a charge, (+2/0) may not lie in the gap at all, given the error of the correction for the cell's size."], "on DD-RSH-CAM": ["Our DFT code then relaxed the perfect cell and ten of the defect's structures in DD-RSH-CAM, on the same lattice but without dispersion forces. The perfect cell's atoms moved by up to 0.01 Å, which gained 0.00 eV, and the defect's structures were given the same moves beforehand. The valence-band top and the gap of 0.28 eV are DD-RSH-CAM's by our DFT code for the crystal's own cell, whose atoms were relaxed likewise, but on a k-mesh and with its symmetry kept. That hardly changed the gap. DD-RSH-CAM's share of exact exchange falls from 100% at short range to 3% at long range, which is the inverse of the crystal's electronic permittivity, and is half way between at 0.4 Å.", "At each structure's end our DFT code searched for a lower electronic state, with the net spin free. The atoms were held in that search, so it can miss a state that is lower only once they have moved. For the states that count it found none more than 0.03 eV lower.", "With r²SCAN+rVV10, VASP also relaxed the states that are stable or nearly so in a larger supercell, of 95 atoms whose images lie 14.9 Å apart, and corrected them likewise. That changed their energies by +0.27 eV at +4, −0.01 eV at +3, −0.02 eV at +2, +0.15 eV at +1, +0.06 eV at 0, +0.14 eV at −1 and +0.21 eV at −2. In that cell they and the perfect crystal were last relaxed with four k-points in place of one, which by itself changed their energies by up to 0.13 eV, except that a state with a trapped or a widely spread carrier kept one, and takes that change from a state without it. DD-RSH-CAM wasn't run in that cell, and its energies at those charges are given the same changes. Any other charge takes the change of the nearest one that was repeated.", "As the Fermi level rises through the gap, the defect's charge goes from +2 to 0. (+2/0) lies 0.07 eV above the valence-band top and 0.21 eV below the conduction-band bottom. It takes more than one electron at once (negative U), and there the charge +1 lies 0.15 eV higher. No negative state was found to be stable in the gap (though the crossing (0/−1) lies only 0.13 eV inside the conduction band).", "Counting from the valence-band top, the study from r²SCAN+rVV10's energies, in HSE06's gap of 0.4 eV, has (+2/0) at 0.11 eV. That puts (+2/0) 0.32 eV below HSE06's conduction-band bottom.", "At a charge of +2, with two unpaired electrons and 69% of the atoms' spin on one W, it has 1 Sb at 2.75 Å and 6 Te at 2.79 to 2.94 Å. At a charge of 0, it has 4 Te at 2.48 to 2.89 Å and 3 Sb at 2.72 to 2.74 Å.", "At a charge of +4 it can rearrange, but the best such structure that was found misses being stable by 0.57 eV where it comes nearest: it has 5 Te at 2.53 to 2.83 Å and 1 Sb at 2.82 Å.", "The defect's own relaxation in DD-RSH-CAM gained 0.03 eV at +4, 0.04 eV at +3, 0.03 eV at +2, 0.01 eV at +1, 0.02 eV at 0, 0.02 eV at −1 and 0.02 eV at −2.", "Where W has a partly filled d or f shell, its levels are less sure, since its starting structures and spins come from semilocal functionals, and a hybrid too can misplace such a shell. That near the valence-band top, and at so high a charge, (+2/0) may not lie in the gap at all, given the error of the correction for the cell's size."]}, "run_times": ["HSE06 single point, with a search for lower states, in our DFT code (50 atoms): 270 s on 8 vCPUs (AMD EPYC).", "HSE06 relaxation, with a search for lower states, in our DFT code, 11 runs (50 to 51 atoms): 477 to 2,824 s each on 8 vCPUs (Intel Xeon).", "HSE06 band edges of the host in our DFT code, 2 runs (5 atoms): 11 to 16 s each on 16 vCPUs (Intel Xeon).", "HSE06 relaxation of the host's own cell in our DFT code (5 atoms): 22 s on 8 vCPUs (Intel Xeon).", "DD-RSH-CAM single point, with a search for lower states, in our DFT code (50 atoms): 375 s on 8 vCPUs (Intel Xeon).", "DD-RSH-CAM relaxation, with a search for lower states, in our DFT code, 11 runs (50 to 51 atoms): 236 to 2,547 s each on 8 vCPUs (AMD EPYC, Intel Xeon).", "DD-RSH-CAM band edges of the host in our DFT code, 2 runs (5 atoms): 14 to 20 s each on 16 vCPUs (Intel Xeon).", "DD-RSH-CAM relaxation of the host's own cell in our DFT code (5 atoms): 43 s on 8 vCPUs (Intel Xeon).", "HSE06 single point of a reference in our DFT code (1 atoms): 14 s on 8 vCPUs (AMD EPYC).", "r²SCAN+rVV10 single point, with a search for lower states, in our DFT code, 3 runs (50 to 51 atoms): 90 to 161 s each on 8 vCPUs (Intel Xeon).", "r²SCAN+rVV10 single point of a reference in our DFT code (1 atoms): 5 s on 8 vCPUs (Intel Xeon)."]}